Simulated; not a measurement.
{"material": "amorphous Sc₀.₇Tb₀.₃O₁.₅ on SiGe", "family": "amorphous insulators on silicon, germanium and other cubic channels", "design": {"channel": "SiGe", "host": "Sc", "guest": "Tb", "share": 0.3, "nitrogen": 0}, "what": "one periodic stack of partly crystallised Sc₀.₇Tb₀.₃O₁.₅ and SiGe(001), with two interfaces", "formula": "Sc35Tb15Ge44O91Si44", "method": "A stack is periodic, with two abrupt interfaces on SiGe(001), and has no native oxide, interlayer, hydrogen or fixed charge. The insulator has just enough extra anions to take the electrons of the faces' cut bonds. The channel is an unstrained, ordered cell of eight atoms, and not a random alloy. The insulator was melted and quenched between the faces by the learned potential PET-MAD, with every mass set to 25 u, under restraints that keep the channel whole, its back bonds free of anions, the anions apart and the film unpolarised. Then r²SCAN relaxed it for up to about eight steps at one k-point, with the channel's inner planes held, and lined up the two sides by the potentials at their atoms. The insulator's edges are medians over 6 cells of the glass alone, which PET-MAD quenched and r²SCAN relaxed. They are from PBE0 with 1/ε∞ of exact exchange, in one snapshot of PET-MAD's zero-point and 300 K vibrations. The channel's edges are HSE06's at r²SCAN's lattice, with the valence edge raised as spin–orbit coupling raises r²SCAN's. The code is our DFT code, but for the channel's lattice and spin–orbit shift and the glass's ε∞, which are VASP's.", "check_against_measurements": {"summary": "This method failed its check, against internal photoemission from one group on 12 channels and photoemission from seven groups on silicon. Between channels, a change in the insulator's conduction edge over the channel's valence edge was 0.68 eV off (root mean square), where 0.5 was allowed and predicting no change gives 0.70. A change of insulator was 0.69 eV off for electrons, against 0.64, and 0.87 for holes, against 0.92. Without silica, both were about twice as far off as predicting no change. Against internal photoemission, the conduction edges of insulators other than silica lay 0.5 eV too low on silicon, on average, and 0.5 eV too high on germanium. Barriers for holes were 0.7 eV too high on average, and Al₂O₃'s and HfO₂'s on silicon 0.9 to 2.3 eV too high. Nine of the alloy channels weren't compared, SiGe among them. The channel's gap, which the barrier for electrons subtracts, is unchecked, as are the density, the permittivity and the bonds.", "properties": {}}, "known_limit": "Where our DFT code holds a lanthanide's 4f shell in the core, it uses pslibrary's PAW files with an added f projector. That projector was set by agreement with VASP, so a repeat in VASP isn't wholly independent.", "caveats": ["The potential feels no long-range field, and it sets where the ions near the interface end up, and so the interface's dipole. Melting eight pairs again in r²SCAN moved their mean barriers by up to 0.7 eV, and the standard errors leave that out.", "A stack has a gap if r²SCAN gives it over 0.3 eV at its one k-point. The others are averaged in, and the mean is unsound if they are the majority.", "The learned potential treated Tb as Y. DFT has Tb with its 4f shell in the core, so the edges leave out any 4f levels.", "By our own rule, a cell is partly crystallised if its cations' strongest Bragg peak is over half a perfect crystal's. Glassy ones have 0.15 to 0.4 of it, and some lie between.", "The hybrid's gaps of these glasses can miss those of real films by about 2 eV either way. Silica's is 9.9 eV against a measured 8.9 (Afanas'ev and Stesmans, 2000)."], "this_stack": {"electron_barrier_ev": 2.19, "hole_barrier_ev": 2.663, "r2scan_gap_at_one_k_point_ev": 1.096}, "mean_of_all_stacks": {"electron_barrier_ev": 2.136, "hole_barrier_ev": 2.717, "percent_with_a_gap": 80.0}, "partly_crystallised": true, "strongest_bragg_peak_of_the_cations": 0.644, "mean_atom_of_the_channel_faces": {"bonds_to_insulator_anions": 2.0, "bonds_to_insulator_cations": 0.0, "bonds_along_the_face": 0.0, "share_with_under_four_bonds": 0.0}, "largest_force_left_ev_angstrom": 0.208, "quench_ps": 13.8, "structure_from_learned_potential": {"lattice_angstrom": [[11.106, 0.0, 0.0], [0.0, 11.106, 0.0], [0.0, 0.0, 31.758]], "sites_fractional": [["Si", 0.999, 0.9872, 0.436], ["Ge", 0.2904, 0.2835, 0.44], ["Si", 0.0198, 0.5066, 0.4346], ["Ge", 0.2269, 0.7218, 0.4385], ["Si", 0.5178, 0.0036, 0.4415], ["Ge", 0.7238, 0.2157, 0.4456], ["Si", 0.4973, 0.4895, 0.437], ["Ge", 0.7881, 0.7867, 0.4386], ["Si", 0.1348, 0.3769, 0.3933], ["Ge", 0.3909, 0.1251, 0.3968], ["Si", 0.122, 0.869, 0.3929], ["Ge", 0.3814, 0.6211, 0.394], ["Si", 0.6238, 0.3664, 0.3964], ["Ge", 0.8787, 0.1232, 0.3963], ["Si", 0.6297, 0.8807, 0.3949], ["Ge", 0.8866, 0.6286, 0.3945], ["Si", 0.005, 0.2503, 0.352], ["Ge", 0.2509, 0.003, 0.3527], ["Si", 0.0039, 0.7497, 0.3484], ["Ge", 0.251, 0.5033, 0.3487], ["Si", 0.5053, 0.2493, 0.3501], ["Ge", 0.7495, 0.0044, 0.3499], ["Si", 0.5063, 0.7519, 0.3518], ["Ge", 0.7481, 0.5003, 0.3529], ["Si", 0.1223, 0.125, 0.306], ["Ge", 0.3778, 0.375, 0.306], ["Si", 0.1223, 0.625, 0.306], ["Ge", 0.3778, 0.875, 0.306], ["Si", 0.6223, 0.125, 0.306], ["Ge", 0.8778, 0.375, 0.306], ["Si", 0.6223, 0.625, 0.306], ["Ge", 0.8778, 0.875, 0.306], ["Si", 0.0027, 0.0, 0.2623], ["Ge", 0.2472, 0.25, 0.2623], ["Si", 0.0027, 0.5, 0.2623], ["Ge", 0.2472, 0.75, 0.2623], ["Si", 0.5027, 0.0, 0.2623], ["Ge", 0.7472, 0.25, 0.2623], ["Si", 0.5027, 0.5, 0.2623], ["Ge", 0.7472, 0.75, 0.2623], ["Si", 0.1223, 0.375, 0.2186], ["Ge", 0.3778, 0.125, 0.2186], ["Si", 0.1223, 0.875, 0.2186], ["Ge", 0.3778, 0.625, 0.2186], ["Si", 0.6223, 0.375, 0.2186], ["Ge", 0.8778, 0.125, 0.2186], ["Si", 0.6223, 0.875, 0.2186], ["Ge", 0.8778, 0.625, 0.2186], ["Si", 0.0027, 0.25, 0.1749], ["Ge", 0.2472, 0.0, 0.1749], ["Si", 0.0027, 0.75, 0.1749], ["Ge", 0.2472, 0.5, 0.1749], ["Si", 0.5027, 0.25, 0.1749], ["Ge", 0.7472, 0.0, 0.1749], ["Si", 0.5027, 0.75, 0.1749], ["Ge", 0.7472, 0.5, 0.1749], ["Si", 0.1223, 0.125, 0.1311], ["Ge", 0.3778, 0.375, 0.1311], ["Si", 0.1223, 0.625, 0.1311], ["Ge", 0.3778, 0.875, 0.1311], ["Si", 0.6223, 0.125, 0.1311], ["Ge", 0.8778, 0.375, 0.1311], ["Si", 0.6223, 0.625, 0.1311], ["Ge", 0.8778, 0.875, 0.1311], ["Si", 0.0023, 0.001, 0.088], ["Ge", 0.2525, 0.2463, 0.0864], ["Si", 0.0048, 0.5002, 0.0859], ["Ge", 0.2475, 0.7487, 0.0852], ["Si", 0.5032, 0.0012, 0.0848], ["Ge", 0.7461, 0.2487, 0.0849], ["Si", 0.5035, 0.4976, 0.0877], ["Ge", 0.7485, 0.749, 0.088], ["Si", 0.1291, 0.3734, 0.0434], ["Ge", 0.3844, 0.1294, 0.0383], ["Si", 0.1178, 0.8783, 0.0431], ["Ge", 0.3841, 0.6215, 0.0432], ["Si", 0.6142, 0.3721, 0.0414], ["Ge", 0.8826, 0.1233, 0.0424], ["Si", 0.6254, 0.8706, 0.0431], ["Ge", 0.8798, 0.6295, 0.0434], ["Si", 0.0169, 0.2419, 0.0012], ["Ge", 0.2274, 0.0197, 0.9974], ["Si", 0.9884, 0.7659, 0.9992], ["Ge", 0.2758, 0.4778, 0.9972], ["Si", 0.4912, 0.2662, 0.9904], ["Ge", 0.7703, 0.977, 0.9979], ["Si", 0.5167, 0.735, 0.0002], ["Ge", 0.7259, 0.522, 0.0021], ["O", 0.194, 0.7291, 0.7124], ["Sc", 0.3481, 0.6676, 0.837], ["O", 0.7633, 0.7413, 0.8036], ["O", 0.945, 0.3162, 0.9671], ["Sc", 0.1452, 0.6335, 0.5295], ["O", 0.9998, 0.0014, 0.8833], ["Sc", 0.0984, 0.8702, 0.8436], ["O", 0.4379, 0.9216, 0.4714], ["O", 0.7315, 0.01, 0.9453], ["Sc", 0.1165, 0.3758, 0.5828], ["O", 0.0642, 0.6953, 0.9649], ["Sc", 0.3756, 0.3554, 0.5358], ["O", 0.0706, 0.2639, 0.7211], ["O", 0.335, 0.0507, 0.6447], ["O", 0.2564, 0.7351, 0.571], ["O", 0.5737, 0.5702, 0.4681], ["Sc", 0.896, 0.3697, 0.5196], ["O", 0.7459, 0.6673, 0.7094], ["O", 0.2193, 0.0252, 0.8281], ["Sc", 0.9913, 0.3834, 0.6752], ["O", 0.7355, 0.9959, 0.8557], ["Sc", 0.3721, 0.8624, 0.9125], ["Tb", 0.1371, 0.1245, 0.9072], ["O", 0.7485, 0.9787, 0.5568], ["O", 0.402, 0.3985, 0.4619], ["Sc", 0.9297, 0.1089, 0.6077], ["Sc", 0.898, 0.5959, 0.5847], ["Sc", 0.6661, 0.6306, 0.7651], ["O", 0.2599, 0.5211, 0.8627], ["Tb", 0.3888, 0.6867, 0.7348], ["O", 0.5097, 0.6916, 0.7929], ["O", 0.4392, 0.8066, 0.9664], ["Tb", 0.8944, 0.6171, 0.8386], ["Tb", 0.6291, 0.0886, 0.776], ["O", 0.084, 0.0621, 0.4664], ["Sc", 0.1154, 0.6356, 0.7622], ["O", 0.7923, 0.509, 0.6281], ["Tb", 0.6403, 0.634, 0.5275], ["O", 0.7592, 0.2469, 0.4993], ["O", 0.7658, 0.222, 0.5903], ["O", 0.2453, 0.5208, 0.9448], ["Sc", 0.3144, 0.9408, 0.7709], ["O", 0.2571, 0.7538, 0.4916], ["O", 0.0079, 0.2527, 0.8838], ["O", 0.0096, 0.4963, 0.7942], ["O", 0.7543, 0.2341, 0.7932], ["Sc", 0.1566, 0.6148, 0.6615], ["O", 0.2499, 0.9829, 0.9436], ["O", 0.2621, 0.2519, 0.4934], ["Tb", 0.6881, 0.1844, 0.661], ["Tb", 0.6568, 0.388, 0.5869], ["Sc", 0.7149, 0.5053, 0.6831], ["O", 0.0891, 0.509, 0.7096], ["O", 0.0413, 0.2549, 0.633], ["O", 0.1828, 0.0238, 0.7311], ["O", 0.2294, 0.7735, 0.88], ["O", 0.983, 0.2519, 0.8044], ["Sc", 0.0961, 0.8802, 0.6922], ["Sc", 0.6313, 0.1133, 0.9001], ["O", 0.5588, 0.0938, 0.6238], ["Sc", 0.3874, 0.1123, 0.847], ["O", 0.8861, 0.8602, 0.9788], ["Tb", 0.7667, 0.8668, 0.6876], ["O", 0.5017, 0.7492, 0.5603], ["O", 0.9388, 0.4187, 0.4625], ["O", 0.1136, 0.6012, 0.4595], ["O", 0.5416, 0.2006, 0.8453], ["Sc", 0.4382, 0.4376, 0.6769], ["O", 0.3883, 0.3655, 0.9743], ["O", 0.0076, 0.7408, 0.5518], ["O", 0.7422, 0.4808, 0.7865], ["O", 0.823, 0.0433, 0.6535], ["O", 0.7613, 0.4827, 0.9504], ["O", 0.7528, 0.7596, 0.4916], ["Tb", 0.1168, 0.3762, 0.8413], ["O", 0.7186, 0.7396, 0.8892], ["O", 0.8269, 0.3686, 0.7045], ["O", 0.0108, 0.5016, 0.887], ["O", 0.0166, 0.4989, 0.5452], ["O", 0.2703, 0.7779, 0.7928], ["O", 0.7649, 0.2425, 0.8842], ["O", 0.9039, 0.8964, 0.4611], ["Sc", 0.8669, 0.8574, 0.5351], ["O", 0.6143, 0.0971, 0.4654], ["Sc", 0.1024, 0.1366, 0.7767], ["O", 0.5049, 0.4965, 0.5614], ["O", 0.3425, 0.5739, 0.648], ["Sc", 0.3808, 0.6139, 0.5855], ["O", 0.1147, 0.1435, 0.9801], ["O", 0.5081, 0.991, 0.5527], ["O", 0.6122, 0.6358, 0.979], ["O", 0.9441, 0.8541, 0.719], ["O", 0.9734, 0.0109, 0.8011], ["O", 0.0196, 0.7553, 0.7988], ["O", 0.5164, 0.2481, 0.5543], ["Sc", 0.2082, 0.3816, 0.7417], ["Tb", 0.1245, 0.8761, 0.591], ["Sc", 0.8735, 0.3591, 0.7687], ["O", 0.2706, 0.2535, 0.5773], ["O", 0.5733, 0.1138, 0.7112], ["Sc", 0.6555, 0.1259, 0.5427], ["O", 0.013, 0.2583, 0.5487], ["O", 0.5545, 0.2064, 0.9508], ["O", 0.5931, 0.3745, 0.6531], ["O", 0.7768, 0.4939, 0.5447], ["Tb", 0.6551, 0.3611, 0.8398], ["O", 0.4636, 0.0002, 0.8009], ["O", 0.0527, 0.4993, 0.6265], ["Sc", 0.8823, 0.3776, 0.9114], ["O", 0.7692, 0.4923, 0.8723], ["O", 0.0783, 0.0072, 0.644], ["O", 0.3096, 0.3249, 0.6938], ["O", 0.7273, 0.9363, 0.7507], ["Tb", 0.6044, 0.8322, 0.8395], ["O", 0.7673, 0.7422, 0.5752], ["O", 0.2595, 0.4958, 0.5546], ["Sc", 0.8832, 0.8721, 0.7773], ["Sc", 0.3566, 0.4155, 0.9032], ["Sc", 0.8904, 0.1397, 0.845], ["Sc", 0.4807, 0.9905, 0.6755], ["Tb", 0.1861, 0.1554, 0.6716], ["O", 0.5971, 0.8635, 0.6502], ["O", 0.0708, 0.7601, 0.643], ["O", 0.994, 0.9968, 0.5601], ["Tb", 0.141, 0.1238, 0.5267], ["O", 0.4713, 0.0008, 0.8888], ["O", 0.4669, 0.7413, 0.8765], ["O", 0.9878, 0.7523, 0.8804], ["O", 0.2227, 0.2709, 0.791], ["O", 0.5338, 0.5417, 0.7159], ["Tb", 0.8498, 0.8818, 0.905], ["O", 0.4103, 0.8796, 0.7213], ["O", 0.5215, 0.4674, 0.8853], ["O", 0.2668, 0.9916, 0.5555], ["Sc", 0.6205, 0.8786, 0.5881], ["Sc", 0.3789, 0.8676, 0.5288], ["Sc", 0.6503, 0.5827, 0.9096], ["O", 0.2727, 0.5429, 0.7667], ["Sc", 0.1221, 0.634, 0.9087], ["Sc", 0.4041, 0.1092, 0.5883], ["O", 0.2802, 0.2543, 0.8835]]}, "structure_after_r2scan": {"lattice_angstrom": [[11.106, 0.0, 0.0], [0.0, 11.106, 0.0], [0.0, 0.0, 31.758]], "sites_fractional": [["Si", 0.9915, 0.9877, 0.4341], ["Ge", 0.2802, 0.2875, 0.4382], ["Si", 0.0146, 0.5101, 0.433], ["Ge", 0.2197, 0.7247, 0.4379], ["Si", 0.5118, 0.005, 0.4402], ["Ge", 0.7149, 0.2196, 0.4437], ["Si", 0.4895, 0.4884, 0.4344], ["Ge", 0.781, 0.7883, 0.4368], ["Si", 0.1294, 0.3796, 0.3922], ["Ge", 0.3822, 0.1269, 0.3972], ["Si", 0.117, 0.869, 0.3924], ["Ge", 0.3753, 0.6254, 0.3939], ["Si", 0.6171, 0.3655, 0.3949], ["Ge", 0.873, 0.1271, 0.3962], ["Si", 0.6249, 0.8815, 0.3942], ["Ge", 0.88, 0.6309, 0.394], ["Si", 0.0021, 0.2504, 0.3513], ["Ge", 0.2483, 0.0011, 0.352], ["Si", 0.0011, 0.7483, 0.3478], ["Ge", 0.2497, 0.5033, 0.3481], ["Si", 0.5008, 0.2463, 0.3493], ["Ge", 0.748, 0.004, 0.3494], ["Si", 0.5037, 0.7516, 0.351], ["Ge", 0.7459, 0.4984, 0.3522], ["Si", 0.1223, 0.125, 0.306], ["Ge", 0.3778, 0.375, 0.306], ["Si", 0.1223, 0.625, 0.306], ["Ge", 0.3778, 0.875, 0.306], ["Si", 0.6223, 0.125, 0.306], ["Ge", 0.8778, 0.375, 0.306], ["Si", 0.6223, 0.625, 0.306], ["Ge", 0.8778, 0.875, 0.306], ["Si", 0.0027, 0.0, 0.2623], ["Ge", 0.2472, 0.25, 0.2623], ["Si", 0.0027, 0.5, 0.2623], ["Ge", 0.2472, 0.75, 0.2623], ["Si", 0.5027, 0.0, 0.2623], ["Ge", 0.7472, 0.25, 0.2623], ["Si", 0.5027, 0.5, 0.2623], ["Ge", 0.7472, 0.75, 0.2623], ["Si", 0.1223, 0.375, 0.2186], ["Ge", 0.3778, 0.125, 0.2186], ["Si", 0.1223, 0.875, 0.2186], ["Ge", 0.3778, 0.625, 0.2186], ["Si", 0.6223, 0.375, 0.2186], ["Ge", 0.8778, 0.125, 0.2186], ["Si", 0.6223, 0.875, 0.2186], ["Ge", 0.8778, 0.625, 0.2186], ["Si", 0.0027, 0.25, 0.1749], ["Ge", 0.2472, 0.0, 0.1749], ["Si", 0.0027, 0.75, 0.1749], ["Ge", 0.2472, 0.5, 0.1749], ["Si", 0.5027, 0.25, 0.1749], ["Ge", 0.7472, 0.0, 0.1749], ["Si", 0.5027, 0.75, 0.1749], ["Ge", 0.7472, 0.5, 0.1749], ["Si", 0.1223, 0.125, 0.1311], ["Ge", 0.3778, 0.375, 0.1311], ["Si", 0.1223, 0.625, 0.1311], ["Ge", 0.3778, 0.875, 0.1311], ["Si", 0.6223, 0.125, 0.1311], ["Ge", 0.8778, 0.375, 0.1311], ["Si", 0.6223, 0.625, 0.1311], ["Ge", 0.8778, 0.875, 0.1311], ["Si", 0.0012, 0.0015, 0.0889], ["Ge", 0.2529, 0.2468, 0.087], ["Si", 0.0051, 0.4987, 0.0868], ["Ge", 0.2495, 0.7465, 0.0863], ["Si", 0.5039, 0.9995, 0.0857], ["Ge", 0.7463, 0.2489, 0.086], ["Si", 0.5021, 0.498, 0.0873], ["Ge", 0.748, 0.7482, 0.0885], ["Si", 0.1287, 0.3731, 0.0436], ["Ge", 0.3864, 0.1285, 0.04], ["Si", 0.119, 0.8756, 0.0461], ["Ge", 0.383, 0.6227, 0.0418], ["Si", 0.615, 0.37, 0.0419], ["Ge", 0.8815, 0.1248, 0.0434], ["Si", 0.6223, 0.8673, 0.0433], ["Ge", 0.8792, 0.6258, 0.0447], ["Si", 0.0215, 0.2361, 0.0025], ["Ge", 0.2316, 0.0138, 0.0029], ["Si", 0.988, 0.7657, 0.0035], ["Ge", 0.2751, 0.4753, 0.9974], ["Si", 0.4909, 0.264, 0.9918], ["Ge", 0.7681, 0.9769, 0.0019], ["Si", 0.5186, 0.7323, 0.998], ["Ge", 0.729, 0.5167, 0.0034], ["O", 0.1726, 0.7598, 0.7117], ["Sc", 0.3463, 0.6705, 0.8377], ["O", 0.766, 0.7373, 0.8067], ["O", 0.9607, 0.2979, 0.963], ["Sc", 0.1282, 0.6453, 0.5285], ["O", 0.9975, 0.9931, 0.8907], ["Sc", 0.0953, 0.8685, 0.8508], ["O", 0.4356, 0.926, 0.4725], ["O", 0.7314, 0.0083, 0.9492], ["Sc", 0.0949, 0.3902, 0.5812], ["O", 0.0579, 0.7001, 0.9663], ["Sc", 0.3546, 0.3665, 0.5331], ["O", 0.0094, 0.287, 0.7205], ["O", 0.2985, 0.0559, 0.6412], ["O", 0.2382, 0.7463, 0.571], ["O", 0.5698, 0.5665, 0.4652], ["Sc", 0.8772, 0.383, 0.5177], ["O", 0.7092, 0.6919, 0.7097], ["O", 0.2365, 0.9973, 0.8638], ["Sc", 0.9499, 0.4138, 0.6687], ["O", 0.7508, 0.988, 0.8629], ["Sc", 0.3642, 0.8667, 0.9097], ["Tb", 0.1432, 0.116, 0.9113], ["O", 0.7289, 0.9863, 0.5538], ["O", 0.3913, 0.4015, 0.4598], ["Sc", 0.9023, 0.1195, 0.6065], ["Sc", 0.8799, 0.6081, 0.5832], ["Sc", 0.6652, 0.637, 0.7674], ["O", 0.2794, 0.5092, 0.8598], ["Tb", 0.3892, 0.6992, 0.7342], ["O", 0.5074, 0.6979, 0.7926], ["O", 0.4456, 0.7991, 0.9621], ["Tb", 0.9038, 0.6036, 0.835], ["Tb", 0.5859, 0.0984, 0.7766], ["O", 0.076, 0.0607, 0.4652], ["Sc", 0.1178, 0.6589, 0.7626], ["O", 0.7824, 0.5215, 0.6288], ["Tb", 0.6217, 0.6397, 0.5248], ["O", 0.7441, 0.2558, 0.4976], ["O", 0.7374, 0.226, 0.5897], ["O", 0.2434, 0.5156, 0.9445], ["Sc", 0.2802, 0.9484, 0.7617], ["O", 0.247, 0.7602, 0.4911], ["O", 0.015, 0.243, 0.8793], ["O", 0.052, 0.5061, 0.7952], ["O", 0.6726, 0.2705, 0.7735], ["Sc", 0.1354, 0.6338, 0.6627], ["O", 0.2584, 0.9773, 0.9499], ["O", 0.244, 0.2609, 0.4914], ["Tb", 0.667, 0.2043, 0.6625], ["Tb", 0.6275, 0.3931, 0.5849], ["Sc", 0.6785, 0.5279, 0.6794], ["O", 0.0511, 0.5323, 0.7074], ["O", 0.0116, 0.2761, 0.6315], ["O", 0.1459, 0.0402, 0.7271], ["O", 0.2243, 0.7549, 0.8811], ["O", 0.9084, 0.2368, 0.8008], ["Sc", 0.0558, 0.8977, 0.6904], ["Sc", 0.6349, 0.1056, 0.9019], ["O", 0.5164, 0.1337, 0.6285], ["Sc", 0.3819, 0.1089, 0.8523], ["O", 0.8844, 0.86, 0.9844], ["Tb", 0.7186, 0.9058, 0.6977], ["O", 0.4838, 0.7556, 0.5591], ["O", 0.9326, 0.4236, 0.4612], ["O", 0.1073, 0.6047, 0.4585], ["O", 0.5478, 0.1875, 0.8473], ["Sc", 0.4017, 0.4507, 0.681], ["O", 0.3889, 0.3644, 0.9755], ["O", 0.9914, 0.754, 0.5508], ["O", 0.7623, 0.4933, 0.7873], ["O", 0.7954, 0.0588, 0.6536], ["O", 0.7726, 0.4752, 0.9523], ["O", 0.7438, 0.7604, 0.4896], ["Tb", 0.1315, 0.3756, 0.8441], ["O", 0.7134, 0.7344, 0.8932], ["O", 0.7821, 0.3802, 0.6966], ["O", 0.0158, 0.494, 0.8869], ["O", 0.9956, 0.5124, 0.5431], ["O", 0.2644, 0.7795, 0.791], ["O", 0.7679, 0.2364, 0.8839], ["O", 0.8942, 0.899, 0.4592], ["Sc", 0.8515, 0.8667, 0.5325], ["O", 0.6078, 0.0995, 0.4639], ["Sc", 0.0438, 0.1573, 0.7682], ["O", 0.4805, 0.5049, 0.5572], ["O", 0.3214, 0.5877, 0.6482], ["Sc", 0.3601, 0.6219, 0.5849], ["O", 0.1221, 0.1357, 0.9854], ["O", 0.4911, 0.001, 0.5563], ["O", 0.6163, 0.629, 0.9798], ["O", 0.9065, 0.8877, 0.7222], ["O", 0.9899, 0.0091, 0.8069], ["O", 0.0135, 0.7629, 0.7997], ["O", 0.4947, 0.2564, 0.5506], ["Sc", 0.1561, 0.4029, 0.7418], ["Tb", 0.1051, 0.8907, 0.5904], ["Sc", 0.8271, 0.3465, 0.7585], ["O", 0.2472, 0.2659, 0.5757], ["O", 0.5857, 0.0761, 0.7074], ["Sc", 0.6353, 0.1328, 0.5393], ["O", 0.9909, 0.2722, 0.5476], ["O", 0.5499, 0.204, 0.9512], ["O", 0.5561, 0.4025, 0.6501], ["O", 0.755, 0.5009, 0.5451], ["Tb", 0.6562, 0.3547, 0.8402], ["O", 0.3956, 0.0525, 0.7925], ["O", 0.0352, 0.5209, 0.6235], ["Sc", 0.8881, 0.3691, 0.9103], ["O", 0.7761, 0.4855, 0.8728], ["O", 0.0431, 0.0243, 0.6417], ["O", 0.2648, 0.3377, 0.6935], ["O", 0.7015, 0.9423, 0.7696], ["Tb", 0.6132, 0.8313, 0.844], ["O", 0.7495, 0.7501, 0.5725], ["O", 0.2382, 0.5069, 0.5534], ["Sc", 0.8743, 0.8794, 0.7835], ["Sc", 0.3652, 0.4127, 0.9044], ["Sc", 0.8965, 0.121, 0.8528], ["Sc", 0.4546, 0.0011, 0.6692], ["Tb", 0.1567, 0.1723, 0.6689], ["O", 0.5725, 0.8785, 0.6466], ["O", 0.0445, 0.7752, 0.6428], ["O", 0.9722, 0.0087, 0.5583], ["Tb", 0.119, 0.1351, 0.5252], ["O", 0.4896, 0.9868, 0.8852], ["O", 0.4606, 0.7439, 0.8753], ["O", 0.9851, 0.7439, 0.8816], ["O", 0.1714, 0.2685, 0.7862], ["O", 0.5167, 0.5474, 0.7166], ["Tb", 0.85, 0.8694, 0.9118], ["O", 0.394, 0.897, 0.7195], ["O", 0.5316, 0.4588, 0.8866], ["O", 0.2479, 0.0033, 0.553], ["Sc", 0.608, 0.8779, 0.5855], ["Sc", 0.3633, 0.8778, 0.5287], ["Sc", 0.6603, 0.5714, 0.9114], ["O", 0.2686, 0.5485, 0.7515], ["Sc", 0.1159, 0.6316, 0.9118], ["Sc", 0.3786, 0.124, 0.5867], ["O", 0.285, 0.255, 0.8834]]}, "definitions": "The barrier for holes is the channel's valence edge less the insulator's, and that for electrons is the insulator's conduction edge less the channel's. By our own rule, the glass's valence edge passes over one filled level for every 20 anions, which in oxides usually puts it 0.2 to 0.7 eV under the highest, and with nitrogen can put it further. Its conduction edge passes over up to as many empty levels that are spread over fewer than ten atoms.", "run_times": ["r²SCAN and HSE06 on the channel's crystal in our DFT code (8 atoms): 40 s on 16 vCPUs (AMD EPYC).", "melt, quench and vibrations of the glass with PET-MAD, 6 runs (100 atoms): 2,070 to 2,131 s each on 4 vCPUs (Intel Xeon).", "r²SCAN relaxation of the glass in our DFT code, 6 runs (100 atoms): 109 to 478 s each on 16 vCPUs (AMD EPYC).", "levels of the glass in our DFT code, once with HSE06 and twice with dielectric-dependent PBE0, 6 runs (100 atoms): 231 to 417 s each on 16 vCPUs (AMD EPYC, Intel Xeon).", "melt and quench of the insulator on the channel with PET-MAD, 10 runs (229 atoms): 654 to 1,283 s each on 16 vCPUs (AMD EPYC, Intel Xeon).", "r²SCAN relaxation of the stack in our DFT code, 10 runs (229 atoms): 220 to 817 s each on 16 vCPUs (AMD EPYC, Intel Xeon)."]}